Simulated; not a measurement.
{"formula": "Cs3KBr4", "space_group": "Cmmm", "property": "Bader charges", "method": {"name": "r²SCAN+rVV10, with Bader's analysis of the density", "program": "our DFT code", "known_error": "In our tests on over 100 crystals, our DFT code's and VASP's mean charges of an element differed by 0.01 e in the median, and by about 0.3 e at most, in perchlorates, where our DFT code's match a calculation with all the electrons."}, "notes": ["A Bader charge is not an oxidation state: in a salt it's usually smaller, and in an alloy it also counts how the atoms share the space.", "Our own script averages the atoms' charges, and gives any maximum of the density on a bond between two like atoms of a non-metal or metalloid to those atoms.", "The remaining notes are on the crystal's structure and ground state.", "The gap of a halide in r²SCAN+rVV10 is typically 25 to 35% too narrow, by our tests."], "structure": {"cell": {"a": 10.029, "b": 14.131, "c": 4.98}, "sites": [["Cs", "2a", 0, 0, 0], ["Cs", "4f", 0.25, 0.25, 0.5], ["K", "2b", 0.5, 0, 0], ["Br", "4h", 0.2682, 0, 0.5], ["Br", "4i", 0, 0.2603, 0]], "relaxed_in": "r²SCAN+rVV10", "starting_structure": "a calculated one from the Alexandria database"}, "values": {"mean_charges_e": {"Cs": 0.83, "K": 0.86, "Br": -0.84}, "mean_basin_volumes_Å3": {"Cs": 40.4, "K": 24.1, "Br": 48.9}}, "ground_state": {"method": "r²SCAN+rVV10", "program": "our DFT code", "energy_above_hull_meV_per_atom": 46, "magnetic_order": "none"}, "notes_on_the_results": {"notes": ["The basins leave out 3% of the cell, where the density is under 0.001 electrons per bohr³."]}, "run_times": {"this_property": ["Our DFT code, r²SCAN+rVV10 single point with Bader charges (8 atoms, 120 k-points): 28 s on 4 vCPUs (Intel Xeon)."]}}